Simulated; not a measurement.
{"formula": "Tl2USnTe4", "space_group": "P2/m", "property": "band gap", "method": {"name": "HSE06, without phonons or spin–orbit coupling", "program": "dft", "known_error": "We have no test on such magnets, and in our tests on four magnetic dioxides of actinides HSE06 missed the measured gap by 0.3 eV on average."}, "notes": ["Whether the gap is direct is judged in the zone of the magnetic cell, which is twice as large as the crystal's primitive cell and folds its bands.", "Spin–orbit coupling, which is left out, may narrow or close this gap.", "In our tests on 202 insulators with thallium, it took 0.15 eV off the gap in the median, and up to 1.0.", "HSE06 with spin–orbit coupling isn't set up here for magnets.", "The remaining notes are on the crystal's structure and ground state.", "A partly filled 5f shell has several states in r²SCAN, and a calculation can end in one that is up to 0.1 eV per atom above the lowest, with another gap and another ranking of the magnetic orders.", "The ground state's moments on uranium are the spins alone, without the orbital moments that spin–orbit coupling brings. The real moments on uranium, and their order, may be quite different, or they may vanish.", "r²SCAN+rVV10 can choose the wrong magnetic order, or give one to a crystal that really has none."], "structure": {"cell": {"a": 7.868, "b": 4.511, "c": 8.253, "beta": 107.68}, "sites": [["Tl", "1a", 0, 0, 0], ["Tl", "1e", 0.5, 0.5, 0], ["U", "1f", 0, 0.5, 0.5], ["Sn", "1g", 0.5, 0, 0.5], ["Te", "2m", 0.2322, 0, 0.7168], ["Te", "2n", 0.2491, 0.5, 0.283]], "relaxed_in": "r²SCAN+rVV10", "starting_structure": "a calculated one from the Alexandria database"}, "values": {"band_gap_eV": 0.77, "gap_type": "indirect", "least_direct_gap_eV": 1.01, "band_gap_with_spin_orbit_eV": null}, "ground_state": {"method": "r²SCAN+rVV10", "program": "dft", "energy_above_hull_meV_per_atom": 2, "band_gap_eV": 0.25, "magnetic_order": "antiferromagnetic"}, "run_times": {"this_property": ["HSE06 single point with band energies (16 atoms, 18 k-points, bands at 9 k-points, spin-polarised): 54 min on 16 vCPUs (Intel Xeon).", "HSE06 single point with band energies (16 atoms, 18 k-points, bands at 9 k-points, spin-polarised): 51 min on 32 vCPUs (Intel Xeon).", "PBEsol+U single point, 2 runs (16 atoms, 6 k-points, spin-polarised): 34 s to 5.7 min each on 4 vCPUs (Intel Xeon).", "PBEsol+U search for the lowest filling of the orbitals (16 atoms, 6 k-points, spin-polarised, light settings): 13 min on 4 vCPUs (Intel Xeon).", "Together these used 43 vCPU-hours."]}}